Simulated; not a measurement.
{"formula": "Y5PtGa2", "space_group": "I4/mcm", "property": "Bader charges", "method": {"name": "r²SCAN, with Bader's analysis of the density", "program": "our DFT code", "known_error": "In our tests on over 100 crystals, our DFT code's and VASP's mean charges of an element differed by 0.01 e in the median, and by about 0.3 e at most, in perchlorates, where our DFT code's match a calculation with all the electrons."}, "notes": ["A Bader charge is not an oxidation state: in a salt it's usually smaller, and in an alloy it also counts how the atoms share the space.", "Our own script averages the atoms' charges, and gives any maximum of the density on a bond between two like atoms of a non-metal or metalloid to those atoms.", "Electrons between the atoms, as in an electride, count as an atom's unless the density has a maximum there.", "The values leave out spin–orbit coupling."], "values": {"mean_charges_e": {"Y": 1.41, "Pt": -3.12, "Ga": -1.98}, "mean_basin_volumes_Å3": {"Y": 19.1, "Pt": 44.0, "Ga": 30.8}}, "structure": {"cell": {"a": 7.41, "c": 14.65}, "sites": [["Y", "4c", 0, 0, 0], ["Y", "16l", 0.1738, 0.6738, 0.1483], ["Pt", "4a", 0, 0, 0.25], ["Ga", "8h", 0.38, 0.88, 0]], "relaxed_in": "r²SCAN", "starting_structure": "a calculated one from the Alexandria database"}, "ground_state": {"method": "r²SCAN", "program": "our DFT code", "energy_above_hull_meV_per_atom": 61, "magnetic_order": "none"}, "run_times": {"this_property": ["Our DFT code, r²SCAN single point with Bader charges (16 atoms, 245 k-points): 57 s on 4 vCPUs (Intel Xeon)."]}}